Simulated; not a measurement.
{"formula": "ZrCu6Si2", "space_group": "P4/mmm", "property": "electric field gradients and quadrupole couplings", "method": {"name": "r²SCAN", "program": "dft", "known_error": "In our tests on 74 crystals, 83 quadrupole couplings of various elements lay typically 10% from the measured ones, and within 25% four times in five, though small ones can be far off."}, "notes": ["The gradients are for atoms at rest. Vzz is the tensor's principal value of largest size. A coupling is the size of eQVzz/h, for the isotope's tabulated quadrupole moment Q (Stone, IAEA, INDC(NDS)-0833, 2021). A site's number counts its element's sites in the structure's order."], "caution": "Some of these results are doubtful; see the notes after them.", "structure": {"cell": {"a": 3.734, "c": 8.424}, "sites": [["Zr", "1a", 0, 0, 0], ["Cu", "1b", 0, 0, 0.5], ["Cu", "1d", 0.5, 0.5, 0.5], ["Cu", "4i", 0, 0.5, 0.2978], ["Si", "2h", 0.5, 0.5, 0.1365]], "relaxed_in": "r²SCAN", "starting_structure": "a calculated one from the Alexandria database"}, "values": {"sites": {"Zr": {"Vzz_1e21_V_per_m2": 2.36, "asymmetry": 0.0, "isotope": "91Zr", "quadrupole_coupling_size_MHz": 10.1, "highest_NQR_line_MHz": 3.02}, "Cu1": {"Vzz_1e21_V_per_m2": 0.34, "asymmetry": 0.0, "Vzz_axis": "along c", "isotope": "63Cu", "quadrupole_coupling_size_MHz": 1.81, "highest_NQR_line_MHz": 0.905}, "Cu2": {"Vzz_1e21_V_per_m2": 1.56, "asymmetry": 0.0, "Vzz_axis": "along c", "isotope": "63Cu", "quadrupole_coupling_size_MHz": 8.27, "highest_NQR_line_MHz": 4.14}, "Cu3": {"Vzz_1e21_V_per_m2": -1.3, "asymmetry": 0.34, "Vzz_axis": "at right angles to c", "isotope": "63Cu", "quadrupole_coupling_size_MHz": 6.92, "highest_NQR_line_MHz": 3.53}, "Si": {"Vzz_1e21_V_per_m2": 1.66, "asymmetry": 0.0}}}, "ground_state": {"method": "r²SCAN", "program": "dft", "energy_above_hull_meV_per_atom": 44, "magnetic_order": "none"}, "notes_on_the_results": {"notes": ["By Löwdin's projections, Cu1's d orbitals hold 9.80 electrons, and dxy + dx²−y² − (dxz + dyz)/2 − dz² is +0.01, with z along the axis of Vzz; Cu2's d orbitals hold 9.79 electrons, and dxy + dx²−y² − (dxz + dyz)/2 − dz² is +0.01, with z along the axis of Vzz; Cu3's d orbitals hold 9.73 electrons, and dxy + dx²−y² − (dxz + dyz)/2 − dz² is −0.05, with z along the axis of Vzz. These counts move charge from anions to cations, so they compare only between sites with like neighbours, and to about 0.03 electron. A positive imbalance makes Vzz more positive, but uneven p orbitals, which aren't counted, often outweigh it.", "At Zr and Si, a coarser mesh of k-points may change the gradient by up to a quarter, or by 0.04 × 10²¹ V/m² where it is small."]}, "run_times": {"this_property": ["r²SCAN single point with electric field gradients (9 atoms, 3,388 k-points): 13 s on 16 vCPUs (AMD EPYC).", "r²SCAN single point with electric field gradients (9 atoms, 1,568 k-points): 39 s on 4 vCPUs (Intel Xeon).", "r²SCAN single point (9 atoms, 726 k-points): 27 s on 4 vCPUs (Intel Xeon).", "Together these used 7.9 vCPU-minutes."]}}